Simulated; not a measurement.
{"material": "amorphous SiO₂/largely crystalline HfO₂ with an oxide layer of 50% Na and 50% Ti", "family": "dipole layers between amorphous silica and largely crystalline hafnia", "design": {"dopant": "Ti", "codopant": "Na", "share": 50}, "added_cations_1e14_per_cm2": {"Na": 3.63, "Ti": 3.63}, "method": "Learned potentials made this structure. NEP89 quenched the two films, and PET-MAD relaxed them, and then, with every mass set to 25 u, melted the middle of the stack at 5000 K, held it at 3200 K for 4.5 ps, cooled it to 1400 K in 9 ps and then to 100 K, and relaxed it. r²SCAN at 500 eV (PAW, Γ point, dipole correction) then relaxed it for up to 12 steps, towards 0.12 eV/Å. Atoms tagged 0 stayed where the potentials put them, and those tagged 2 moved as one body. The undoped stacks' and crystalline oxides' values were calculated beforehand in the DFT code, with the same PAW files. A threshold shift is the vacuum step of a blank, which is the same stack with a layer of HfO₂, less this stack's.", "check_against_measurements": "This method missed its check: for six elements, differences between mean shifts were 0.32 V off, where 0.25 was allowed and predicting no change gives 0.44. That supports a large change's direction, and not its size. The other quantities are unchecked. No measured shift was compared for Na. Measured with Ti alone, in other stacks: about +0.25 V for 1 nm of its oxide (Maeng et al., Applied Physics Letters 96, 082905, 2010).", "limits": "There is no silicon channel, gate metal or fixed charge, and the layer was put at the interface by hand. The potentials have no explicit long-range electrostatics. PET-MAD's energies favour large dipoles more than r²SCAN's do, so it probably exaggerates differences between layers. The slab's free faces can set its gap. The melt's height is fixed by an assumed volume for each oxide, which the added thickness mostly repeats.", "note": "This is one small glass. Its step scatters from glass to glass by 0.6 to 1.2 V, depending on the layer, so only the mean of many is a prediction. A state's shares are as the DFT code divides it among the atoms, and another division would give other shares.", "zero_of_the_shifts": "The blank only adds HfO₂ to HfO₂, which should shift nothing, yet its vacuum step lies 0.26 ± 0.05 V from that of the stack with no layer, for an unknown cause. So the zero of these shifts is unsure by about that much, and those from the blank were mostly more negative than the measured ones.", "threshold_shift_of_all_cells_V": {"mean": -0.97, "standard_error": 0.075, "cells": 127, "mean_from_the_stack_with_no_layer": -0.704}, "r2SCAN": {"vacuum_step_hafnia_less_silica_eV": -1.425, "slab_gap_eV": 2.881, "highest_filled_state_shares": {"O": 0.94, "Si": 0.03, "Hf": 0.0, "Ti": 0.01, "Na": 0.02}, "lowest_empty_state_shares": {"O": 0.21, "Si": 0.0, "Hf": 0.03, "Ti": 0.76, "Na": 0.0}, "threshold_shift_V": -0.167, "largest_force_left_eV_per_angstrom": 0.097, "dopants": {"Na": {"effective_coordination_number": 4.38, "oxygen_bond_angstrom": 2.422, "share_of_its_oxygens_on_Si": 0.47, "share_of_its_oxygens_on_Hf": 0.41}, "Ti": {"effective_coordination_number": 4.48, "oxygen_bond_angstrom": 1.885, "share_of_its_oxygens_on_Si": 0.31, "share_of_its_oxygens_on_Hf": 0.5}}, "Si_O_Si_bridges": 45, "oxygens_on_one_Si": 6, "O_O_bonds": 0}, "structure_from_the_learned_potentials": {"cell_angstrom": [10.5, 10.5, 28.0], "elements": "O O O Si O Si O Si O O O Si Si O Si O Si O O Si O O O Si Si O O O Si Si O Si O Si O Si O Si O Si O O Si O Si O O O O Si O O O O O O O O O O Si O Si O Si O O O O O Si O O O O O Hf O Hf Hf Hf Hf O O O O Hf O O Hf O O Hf O O Hf O O Hf O O O Hf O O O O Hf O Hf Hf O O O Hf O Hf O Hf O Hf O O Hf O O O O O O O O O O Hf Hf O Hf O Hf O O Hf O O Ti O Na O Na O O Ti Na Ti O O Ti O O Na O", "tags": "000101100101110000010110110111000110101010011011010010101100001101010001111121112211212122222212221121112121221222111212111222212112112122122112111111111111111111", "positions_angstrom": [[5.747, 2.725, 7.44], [1.735, 3.892, 5.471], [0.318, 4.396, 7.618], [6.253, 3.064, 8.984], [6.294, 5.914, 7.3], [4.761, 3.928, 11.46], [1.458, 3.806, 9.883], [0.259, 4.372, 5.99], [9.318, 0.576, 5.21], [8.61, 4.831, 12.642], [5.131, 6.697, 5.204], [9.72, 9.72, 10.513], [0.545, 4.958, 9.154], [0.695, 2.13, 11.878], [8.843, 1.992, 5.87], [10.344, 5.91, 5.587], [7.461, 5.685, 8.402], [9.013, 8.357, 5.85], [1.593, 8.544, 7.574], [6.939, 8.106, 10.268], [6.5, 4.325, 5.249], [6.663, 6.382, 13.97], [9.942, 10.213, 12.068], [5.953, 2.95, 5.851], [1.545, 8.004, 9.092], [8.292, 9.002, 10.259], [3.918, 0.04, 8.436], [9.814, 5.205, 10.21], [9.921, 5.496, 11.894], [4.258, 8.946, 8.798], [9.634, 3.344, 5.38], [9.035, 6.769, 6.052], [1.346, 0.962, 8.242], [1.572, 3.489, 11.491], [5.864, 2.931, 12.165], [6.416, 5.857, 5.671], [0.462, 8.796, 10.016], [2.049, 9.017, 6.091], [6.724, 1.831, 9.972], [10.226, 0.905, 8.273], [7.137, 6.636, 9.643], [4.352, 7.884, 7.543], [3.193, 3.701, 6.199], [1.328, 6.406, 9.075], [5.67, 6.803, 12.728], [0.735, 9.336, 5.234], [3.016, 8.385, 9.731], [5.048, 5.457, 11.994], [9.304, 1.963, 7.439], [6.8, 1.664, 11.639], [8.743, 6.346, 7.624], [9.842, 10.011, 7.546], [0.838, 4.687, 12.291], [4.4, 3.028, 5.286], [5.678, 8.88, 9.584], [3.531, 5.275, 6.68], [5.069, 3.825, 9.842], [3.206, 3.467, 11.779], [7.236, 1.981, 5.535], [2.794, 10.474, 6.199], [9.833, 9.723, 5.946], [7.792, 6.409, 5.096], [9.898, 1.334, 12.517], [8.376, 1.851, 12.14], [3.943, 6.858, 6.307], [9.73, 0.685, 9.782], [7.516, 4.09, 8.719], [10.158, 7.026, 12.26], [2.828, 7.73, 5.493], [3.059, 2.506, 7.322], [2.815, 0.906, 7.551], [6.256, 0.273, 12.298], [2.138, 0.306, 18.749], [5.712, 2.795, 19.162], [9.257, 8.046, 19.278], [5.871, 9.145, 15.27], [0.483, 5.655, 22.473], [3.984, 2.721, 17.194], [9.222, 4.207, 17.387], [0.36, 1.486, 18.776], [2.234, 8.319, 21.369], [7.482, 5.656, 22.473], [9.311, 2.85, 19.163], [9.181, 0.252, 19.214], [7.484, 6.908, 20.89], [10.036, 1.33, 14.151], [9.232, 8.319, 21.372], [5.705, 0.265, 18.896], [7.481, 4.184, 21.086], [5.729, 3.068, 21.376], [0.482, 9.434, 21.086], [9.231, 4.508, 22.901], [7.484, 0.403, 22.479], [7.48, 1.657, 20.898], [10.306, 0.427, 17.025], [0.482, 0.402, 22.48], [5.737, 9.756, 22.901], [2.232, 4.505, 22.903], [2.291, 4.11, 17.574], [2.201, 2.821, 19.188], [7.485, 9.436, 21.082], [5.728, 8.051, 19.144], [7.456, 6.651, 18.767], [7.547, 2.78, 17.306], [5.727, 1.7, 22.852], [7.529, 0.068, 17.18], [2.23, 6.948, 22.841], [0.522, 6.697, 18.745], [5.732, 6.95, 22.843], [3.981, 5.655, 22.472], [5.798, 4.047, 17.333], [3.979, 4.182, 21.083], [9.23, 9.754, 22.904], [9.234, 1.698, 22.852], [2.311, 9.268, 17.467], [7.564, 8.065, 17.303], [5.834, 9.324, 17.354], [2.23, 1.695, 22.854], [9.159, 9.36, 17.732], [5.73, 4.51, 22.898], [4.008, 1.426, 18.734], [5.704, 5.491, 18.922], [4.043, 0.075, 17.023], [2.23, 3.065, 21.378], [0.482, 6.907, 20.888], [3.982, 6.908, 20.888], [2.235, 9.753, 22.899], [0.604, 5.271, 17.216], [9.235, 6.948, 22.845], [2.238, 2.27, 15.081], [2.26, 8.057, 19.207], [0.482, 1.655, 20.896], [3.975, 5.261, 17.064], [1.837, 10.382, 15.758], [9.23, 3.067, 21.377], [4.033, 6.65, 18.749], [3.979, 1.656, 20.896], [5.735, 8.319, 21.369], [9.265, 5.589, 18.915], [3.984, 0.402, 22.479], [3.987, 9.435, 21.085], [6.295, 3.924, 15.224], [7.449, 1.43, 18.784], [0.482, 4.182, 21.086], [6.669, 7.748, 11.818], [5.214, 9.891, 13.726], [7.451, 5.32, 17.218], [8.502, 8.038, 13.263], [3.96, 8.035, 17.206], [4.801, 6.881, 15.395], [0.566, 2.745, 17.076], [3.46, 10.228, 13.846], [7.634, 4.76, 14.304], [7.36, 1.623, 15.326], [3.554, 0.958, 15.292], [5.247, 1.099, 14.74], [0.467, 8.255, 17.323], [0.717, 1.37, 15.594], [2.303, 5.526, 19.026], [9.023, 4.415, 15.362], [1.775, 8.097, 12.476], [4.558, 7.854, 13.222]]}, "structure_after_r2SCAN": {"cell_angstrom": [10.5, 10.5, 28.0], "elements": "O O O Si O Si O Si O O O Si Si O Si O Si O O Si O O O Si Si O O O Si Si O Si O Si O Si O Si O Si O O Si O Si O O O O Si O O O O O O O O O O Si O Si O Si O O O O O Si O O O O O Hf O Hf Hf Hf Hf O O O O Hf O O Hf O O Hf O O Hf O O Hf O O O Hf O O O O Hf O Hf Hf O O O Hf O Hf O Hf O Hf O O Hf O O O O O O O O O O Hf Hf O Hf O Hf O O Hf O O Ti O Na O Na O O Ti Na Ti O O Ti O O Na O", "tags": "000101100101110000010110110111000110101010011011010010101100001101010001111121112211212122222212221121112121221222111212111222212112112122122112111111111111111111", "positions_angstrom": [[5.747, 2.725, 7.44], [1.735, 3.892, 5.471], [0.318, 4.396, 7.618], [6.247, 3.083, 8.938], [6.294, 5.914, 7.3], [4.737, 3.892, 11.365], [1.456, 3.826, 9.845], [0.259, 4.372, 5.99], [9.318, 0.576, 5.21], [8.565, 5.149, 12.623], [5.131, 6.697, 5.204], [9.72, 9.674, 10.459], [0.549, 4.979, 9.136], [0.71, 2.089, 11.734], [8.843, 1.992, 5.87], [10.344, 5.91, 5.587], [7.461, 5.685, 8.402], [9.013, 8.357, 5.85], [1.593, 8.544, 7.574], [6.944, 8.113, 10.215], [6.5, 4.325, 5.249], [6.486, 6.404, 13.894], [9.89, 10.193, 11.999], [5.953, 2.95, 5.851], [1.566, 7.992, 9.082], [8.313, 8.959, 10.144], [3.918, 0.04, 8.436], [9.813, 5.248, 10.174], [9.948, 5.594, 11.849], [4.262, 8.952, 8.783], [9.634, 3.344, 5.38], [9.035, 6.769, 6.052], [1.346, 0.962, 8.242], [1.552, 3.489, 11.44], [5.822, 2.84, 12.004], [6.416, 5.857, 5.671], [0.486, 8.806, 9.967], [2.049, 9.017, 6.091], [6.756, 1.81, 9.811], [10.226, 0.905, 8.273], [7.107, 6.623, 9.638], [4.352, 7.884, 7.543], [3.193, 3.701, 6.199], [1.371, 6.4, 9.048], [5.631, 6.78, 12.574], [0.735, 9.336, 5.234], [3.031, 8.39, 9.732], [5.062, 5.42, 11.846], [9.304, 1.963, 7.439], [6.828, 1.663, 11.446], [8.743, 6.346, 7.624], [9.842, 10.011, 7.546], [0.767, 4.636, 12.262], [4.4, 3.028, 5.286], [5.691, 8.894, 9.538], [3.531, 5.275, 6.68], [5.028, 3.806, 9.75], [3.185, 3.47, 11.727], [7.236, 1.981, 5.535], [2.794, 10.474, 6.199], [9.833, 9.723, 5.946], [7.792, 6.409, 5.096], [9.873, 1.332, 12.316], [8.376, 1.919, 11.974], [3.943, 6.858, 6.307], [9.719, 0.668, 9.77], [7.516, 4.09, 8.719], [10.296, 7.113, 12.149], [2.828, 7.73, 5.493], [3.059, 2.506, 7.322], [2.815, 0.906, 7.551], [6.38, 0.194, 11.959], [2.234, 0.317, 18.278], [5.755, 2.804, 18.669], [9.33, 8.049, 18.748], [5.948, 9.082, 14.813], [0.564, 5.668, 21.944], [4.069, 2.764, 16.697], [9.329, 4.136, 16.905], [0.459, 1.472, 18.302], [2.315, 8.332, 20.839], [7.563, 5.669, 21.944], [9.414, 2.844, 18.652], [9.256, 0.252, 18.724], [7.565, 6.921, 20.36], [9.977, 1.341, 13.941], [9.314, 8.332, 20.842], [5.778, 0.275, 18.389], [7.562, 4.197, 20.556], [5.811, 3.081, 20.846], [0.563, 9.447, 20.556], [9.312, 4.521, 22.371], [7.565, 0.416, 21.95], [7.562, 1.67, 20.368], [10.48, 0.388, 16.593], [0.564, 0.415, 21.95], [5.818, 9.769, 22.372], [2.314, 4.518, 22.374], [2.361, 4.131, 17.085], [2.296, 2.837, 18.686], [7.566, 9.45, 20.553], [5.817, 8.057, 18.607], [7.555, 6.67, 18.185], [7.581, 2.835, 16.9], [5.808, 1.713, 22.323], [7.619, 0.098, 16.668], [2.312, 6.961, 22.312], [0.584, 6.706, 18.22], [5.813, 6.964, 22.314], [4.062, 5.668, 21.942], [5.828, 4.03, 16.835], [4.06, 4.195, 20.554], [9.312, 9.767, 22.374], [9.315, 1.711, 22.323], [2.362, 9.309, 16.968], [7.666, 8.096, 16.761], [5.914, 9.342, 16.842], [2.311, 1.708, 22.325], [9.246, 9.384, 17.228], [5.811, 4.523, 22.368], [4.086, 1.444, 18.223], [5.846, 5.516, 18.318], [4.106, 0.098, 16.522], [2.311, 3.078, 20.849], [0.563, 6.92, 20.359], [4.064, 6.921, 20.359], [2.316, 9.766, 22.37], [0.668, 5.272, 16.712], [9.316, 6.962, 22.316], [2.335, 2.277, 14.577], [2.321, 8.063, 18.688], [0.563, 1.668, 20.367], [4.016, 5.298, 16.578], [1.926, 10.38, 15.231], [9.312, 3.08, 20.848], [4.101, 6.675, 18.232], [4.06, 1.669, 20.367], [5.816, 8.332, 20.84], [9.296, 5.594, 18.377], [4.066, 0.416, 21.95], [4.068, 9.448, 20.556], [6.284, 3.839, 14.807], [7.515, 1.418, 18.287], [0.564, 4.195, 20.557], [6.671, 7.793, 11.774], [5.312, 9.829, 13.289], [7.594, 5.39, 16.446], [8.519, 7.93, 13.186], [3.997, 8.074, 16.724], [4.455, 6.852, 14.96], [0.691, 2.738, 16.625], [3.538, 10.244, 13.308], [7.659, 4.886, 14.332], [7.54, 1.754, 14.778], [3.629, 0.933, 14.753], [5.358, 1.022, 14.302], [0.54, 8.247, 16.801], [0.827, 1.407, 15.17], [2.367, 5.545, 18.526], [9.123, 3.973, 14.944], [2.198, 8.399, 12.282], [4.442, 7.821, 12.89]]}, "run_times": ["melt and quench of 2 cells with the learned potential PET-MAD, 64 runs (162 atoms): 1,758 to 5,861 s each on 4 vCPUs (AMD EPYC, Intel Xeon).", "r²SCAN relaxation, 127 runs (162 atoms): 90 to 885 s each on 16 vCPUs (AMD EPYC, Intel Xeon).", "HSE06 single point, 4 runs (162 atoms): 445 to 780 s each on 16 vCPUs (AMD EPYC, Intel Xeon)."]}